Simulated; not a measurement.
{"formula": "Ni5As4", "space_group": "C2/m", "property": "plasma frequency and Fermi velocity", "method": {"name": "r²SCAN", "program": "The DFT code and BoltzTraP2 26.3.1", "known_error": "In our tests on 28 metals, its plasma frequencies missed the measured ones by 13% in the median and were mostly too high, most of all in the magnets Fe and FeSn, at 1.7 and 2.6 times the measured."}, "notes": ["BoltzTraP2 interpolated the bands from 3162 irreducible k-points. The sums over the Fermi surface are at 300 K, without spin–orbit coupling. The plasma frequency is Drude's, unscreened. All electrons are taken to have one mean free path λ, which isn't calculated. Correlations that make electrons heavier are left out."], "structure": {"cell": {"a": 12.163, "b": 3.521, "c": 8.128, "beta": 131.78}, "sites": [["Ni", "2a", 0, 0, 0], ["Ni", "4i", 0.3054, 0, 0.9055], ["Ni", "4i", 0.4204, 0, 0.7152], ["As", "4i", 0.0753, 0, 0.7923], ["As", "4i", 0.2495, 0, 0.3343]], "relaxed_in": "r²SCAN", "starting_structure": "a calculated one from the Alexandria database"}, "values": {"plasma_frequency_eV": 3.93, "rms_fermi_velocity_1e5_m_per_s": 3.97, "resistivity_times_mean_free_path_1e-16_ohm_m2": 13.6, "lowest_plasma_frequency_eV": 3.22, "highest_plasma_frequency_eV": 4.56, "resistivity_times_mean_free_path_along_best_axis_1e-16_ohm_m2": 10.6, "resistivity_times_mean_free_path_along_worst_axis_1e-16_ohm_m2": 18.6}, "ground_state": {"method": "r²SCAN", "program": "dft", "energy_above_hull_meV_per_atom": 98, "magnetic_order": "none"}, "notes_on_the_results": {"notes": ["The plasma frequency is 4.56 eV along b, 3.89 along a and 3.22 normal to the ab plane, with a root mean square of 3.93. On their own k-mesh, these sums have 0.54 states per eV and atom at the Fermi level.", "The resistivity times λ is 10.6 × 10⁻¹⁶ Ω m² along b, 14.0 at 2° from a and 18.6 at 2° from the normal to the ab plane, with a harmonic mean of 13.6.", "The remaining notes are on the crystal's structure and ground state.", "Another structure of this formula, one built by analogy with a form of Ni₅P₄, in space group P6_3mc, lies 44 meV per atom below the crystal."]}, "run_times": {"this_property": ["r²SCAN single point with band energies, 9 runs (9 atoms, 375 k-points): from 15 s (bands at 182 k-points) to 38 s (bands at 1,054 k-points) on 16 vCPUs (Intel Xeon), summing to 3.6 min.", "BoltzTraP2, band interpolation and Boltzmann transport, 4 runs (9 atoms, 6 bands): from 4 s (182 irreducible k-points) to 70 s (3,162 irreducible k-points) on 4 vCPUs (AMD EPYC), summing to 87 s.", "Together these used 63 vCPU-minutes."]}}